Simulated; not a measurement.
{"formula": "VSb3(PO4)4", "space_group": "Pm", "property": "effective masses", "method": {"name": "r²SCAN+U without spin–orbit coupling or phonons, as the bare bands' conductivity masses, averaged over each edge's carriers at 300 K", "program": "The DFT code and BoltzTraP2 26.3.1"}, "notes": ["A carrier's mass is the harmonic mean over directions.", "The distance to the next band is the least at one k-point, among the states within 0.1 eV of the edge.", "A density-of-states mass is that of one band with both spins which would hold as many carriers.", "The moments are held in their order, which a real crystal may have lost at 300 K. Another order, even of nearly the same energy, can halve or double a heavy mass.", "These masses can depend strongly on the U, and with the same U two codes differed by a quarter in one of our tests. Real carriers in such a crystal may hop as small polarons, which are left out.", "Coordinates of k are in the reciprocal axes of the conventional cell.", "The remaining notes are on the crystal's structure and ground state.", "In our tests on oxides, the gap in r²SCAN with a U missed measured ones by 0.5 eV on average, and was about as often too wide as too narrow.", "r²SCAN+U can choose the wrong magnetic order, or give one to a crystal that really has none."], "caution": "Some of these results are doubtful; see the notes after them.", "values": {"electron_mass_mₑ": 19, "electron_masses_by_direction_mₑ": {"at 2° from a": 11, "along b": 26, "at 2° from the normal to the ab plane": 38}, "electron_density_of_states_mass_mₑ": 6.5, "effective_density_of_conduction_states_at_300_K_per_cm3": 4.2e+20, "conduction_bottom_at": "zone-boundary point k = (0, 0.5, 0.5)", "distance_to_the_next_conduction_band_of_its_spin_eV": 1.13, "distance_to_the_conduction_bottom_of_the_other_spin_eV": 1.23, "hole_mass_mₑ": 1.5, "hole_masses_by_direction_mₑ": {"along b": 0.61, "at 3° from the normal to the bc plane": 4.4, "at 3° from c": 16}, "hole_density_of_states_mass_mₑ": 2.9, "effective_density_of_valence_states_at_300_K_per_cm3": 1.2e+20, "valence_top_at": "near k = (0.43, 0.5, 0.33)", "distance_to_the_next_valence_band_of_its_spin_eV": 0.16, "distance_to_the_valence_top_of_the_other_spin_eV": 0.01}, "structure": {"cell": {"a": 4.961, "b": 6.55, "c": 9.985, "beta": 97.23}, "sites": [["V", "1a", 0.0078, 0, -0.0017], ["Sb", "1a", 0.1027, 0, 0.4416], ["Sb", "1b", 0.5939, 0.5, 0.1039], ["Sb", "1b", 0.694, 0.5, 0.589], ["P", "1a", 0.6165, 0, 0.175], ["P", "1a", 0.6987, 0, 0.6795], ["P", "1b", 0.036, 0.5, 0.8961], ["P", "1b", 0.0942, 0.5, 0.3695], ["O", "1a", 0.3094, 0, 0.1524], ["O", "1a", 0.7128, 0, 0.3265], ["O", "1a", 0.7849, 0, 0.8316], ["O", "1a", 0.9724, 0, 0.6179], ["O", "1b", 0.026, 0.5, 0.7411], ["O", "1b", 0.3995, 0.5, 0.3775], ["O", "1b", 0.7324, 0.5, 0.9256], ["O", "1b", 0.9753, 0.5, 0.2212], ["O", "2c", 0.1754, 0.3045, 0.9567], ["O", "2c", 0.5328, 0.1888, 0.6318], ["O", "2c", 0.7464, 0.1775, 0.1012], ["O", "2c", 0.9817, 0.3197, 0.4494]], "relaxed_in": "r²SCAN+U (U = 1 eV on V)", "starting_structure": "a calculated one from the Alexandria database"}, "ground_state": {"method": "r²SCAN+U", "program": "dft", "energy_above_hull_meV_per_atom": 88, "magnetic_order": "ferromagnetic", "kind_of_order_is_decided_in_this_method": false}, "notes_on_the_results": {"notes": ["HSE06 puts the valence top at zone-boundary point k = (0.5, 0.5, −0.5), so the holes' masses may differ from these.", "The gap of these bands, 1.39 eV, is well under HSE06's, 2.60, but HSE06 can overstate the gaps of such compounds, so either may be the nearer.", "The remaining notes are on the crystal's structure and ground state.", "The magnetic order is undecided, since the lowest states are too close to rank with confidence."], "on_the_method": {"known_error": "We have no test on magnets or on bands as narrow as its electrons', whose masses depend strongly on the functional and the U, and whose real carriers often hop as small polarons."}}, "run_times": {"this_property": ["r²SCAN+U single point with band energies, 6 runs (24 atoms, 140 k-points, spin-polarised): from 41 s (bands at 1 k-point) to 2.1 min (bands at 320 k-points) on 16 vCPUs (AMD EPYC), summing to 9.3 min.", "BoltzTraP2, band interpolation and Boltzmann transport (24 atoms, 5 bands, 553 irreducible k-points): 6 s on 4 vCPUs (AMD EPYC).", "Together these used 2.5 vCPU-hours."]}}